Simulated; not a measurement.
{"title": "The resistivity that dilute B adds to ZrSi2", "method": "Plane-wave PAW DFT in our DFT code, at 570 eV with a Fermi–Dirac smearing of 0.1 eV. In a small cell of 72 sites, r²SCAN relaxed each defect from one or more shaken starts with no symmetry, and the lowest end was searched for lower electronic and magnetic states in each functional but LAK, which is run without spin, and only where r²SCAN finds no moment. A moment that gains under 0.01 eV is dropped. That form, and up to two within 0.2 eV of it, were then relaxed with their symmetry held in a large cell of 216 sites at the crystal's own lattice, which chose between them. The resistivity is that of a lone defect in the infinite metal, to all orders in the large cell's self-consistent potential (on 3×3×3 k-points), and is averaged over its equivalent sites and orientations. One at.% is one defect for each 100 of the crystal's atoms. Between the sites, one further start was the lowest form of a wider search of ours, in which learned potentials proposed forms and VASP relaxed them. Its end was ranked in the large cell too, and is taken if it's lower by about 0.02 eV or more. At the Zr site, a separate search in that small cell began with the guest in holes beside the empty site, or in the place of an unlike neighbour that had moved onto it. A few of its lowest new ends were further starts, and were ranked in the large cell too. One is taken if it's lower by about 0.02 eV or more. PBEsol, RPBE and LAK take the same structure, scaled to their own volume of the crystal. It's the cold, dilute limit, with no phonons, clusters or Kondo effect, and with no spin–orbit coupling unless that is named.", "our tests": "In our r²SCAN tests on about ten symmetric defects in six good metals, a denser mesh or a smearing of 0.04 eV changed the resistivity by at most 2%, and a cell of half the size by at most 4% (or 5% for one very weak scatterer). On 28 impurities' places, about twice as many fresh starts of the same kinds found nothing lower by more than about 0.01 eV, but other kinds of start often did. The functionals' spread is no bound on the error. Every guest between the sites also had a separate search, which began with it in a host atom's place. That found a lower form for about one in twelve, all in compounds, and their records give that form or tell of it. About half of all the guests between the sites also had a wider search in VASP, which led to a form lower than ours for about 4% of them, so some of the rest probably have one too. Where H, B, C, N, O, F, P, S, Cl or Ar stands for a host atom, it was also searched from farther off that site. That found a lower form or pair at about one site in five, as their records say. Other guests had that search only in a few roomy hosts. About 600 of the searched sites also had a wider search in VASP, which led to a still lower form or pair at about 4% of them, so some of the rest probably have one too.", "lab check": "This method passed its lab check on elemental metals. The main method differed from the measured residual resistivities of 67 solutes and vacancies, in 12 elemental metals, by 30% on average, where our limit for passing is 35%. The 6 vacancies were off by a factor of 1.6 on average (5 too high), and the 12 solutes in cobalt by a factor of 1.6 on average (11 too low). The worst was a magnetic solute, too low by a factor of 4.9 in r²SCAN, but within a quarter in three other functionals. The main method differed from 6 less certain values, among them Ru's only two, by a factor of 2.3 on average. We found no measurement for Rh, Ir or a compound.", "host": {"formula": "ZrSi2", "structure": "C49", "space group": "Cmcm (63)", "a, b and c in r²SCAN, Å": [3.689, 14.871, 3.665]}, "defects": [{"defect": "B as an extra atom that has pushed Si off its site", "the added resistivity in the dilute limit, in µΩ·cm per at.%, as a mean over directions": {"r²SCAN": 36.7, "PBEsol": 32.5, "RPBE": 34.5, "LAK": 39.6}, "the methods' range, as % of their mean": 20, "that resistivity along each axis, in r²SCAN": {"a": 24.3, "b": 64.7, "c": 21.0}, "that resistivity from the small cell, in r²SCAN": {"relaxed": 38.5}, "the relaxed defect, in r²SCAN": {"nearest atoms' distances from it, Å (and those of their sites in the perfect crystal)": ["1 Si at 2.03 (0.33)", "2 Si at 2.11 (2.19)"], "largest move of a host atom, Å": 1.7, "its distance from the nearest site, which is Si's, Å": 0.33, "host atoms that moved over 1 Å": ["Si by 1.70 Å, to 1.70 Å from the nearest site, which is its own"], "swelling of the crystal at a fixed number of sites, Å³, from the stress": 3.3, "Bader charge, e": -1.79, "host atoms' median Bader charges, e": {"Zr": 1.43}}, "search": {"starts": 9, "of which ended in this form": 1, "next lowest ends, in r²SCAN": [{"eV higher, in the large cell": 0.17, "nearest atoms": {"Si": 5}, "shortest distance, Å": 1.99}, {"eV higher, in the small cell": 0.36, "nearest atoms": {"Si": 3, "Zr": 2}, "shortest distance, Å": 1.98}, {"eV higher, in the small cell": 0.59, "nearest atoms": {"Si": 3, "Zr": 2}, "shortest distance, Å": 1.97}]}, "doubts": ["Some of these results are doubtful; see the notes after them."], "notes_on_the_results": {"doubts": ["A host atom has moved 1.70 Å from its site, so the method is less reliable for it."]}}, {"defect": "B near the Zr site, with its atom gone and one or more others displaced", "the added resistivity in the dilute limit, in µΩ·cm per at.%, as a mean over directions": {"r²SCAN": 37.0, "PBEsol": 36.4, "RPBE": 34.9, "LAK": 37.1}, "the methods' range, as % of their mean": 6, "that resistivity along each axis, in r²SCAN": {"a": 28.2, "b": 59.7, "c": 23.2}, "that resistivity from the small cell, in r²SCAN": {"relaxed": 39.7}, "the relaxed defect, in r²SCAN": {"nearest atoms' distances from it, Å (and those of their sites in the perfect crystal)": ["1 Si at 2.07 (0.31)", "1 Si at 2.07 (2.17)", "1 Si at 2.15 (2.26)"], "largest move of a host atom, Å": 1.84, "distance from the site's middle, Å": 2.91, "its distance from the nearest site, which is Si's, Å": 0.31, "host atoms that moved over 1 Å": ["Si by 1.84 Å, to 0.98 Å from the nearest site, which is Zr's"], "swelling of the crystal at a fixed number of sites, Å³, from the stress": -9.2, "Bader charge, e": -1.83, "host atoms' median Bader charges, e": {"Zr": 1.44}}, "search": {"starts": 11, "of which ended in this form": 1, "next lowest ends, in r²SCAN": [{"eV higher, in the large cell": 0.14, "nearest atoms": {"Si": 4, "Zr": 1}, "shortest distance, Å": 2.04}, {"eV higher, in the large cell": 0.2, "nearest atoms": {"Si": 4}, "shortest distance, Å": 2.04}, {"eV higher, in the small cell": 0.57, "nearest atoms": {"Si": 5}, "shortest distance, Å": 1.94}]}, "doubts": ["Some of these results are doubtful; see the notes after them."], "notes_on_the_results": {"doubts": ["A host atom has moved 1.84 Å from its site, so the method is less reliable for it."]}}, {"defect": "B on the Si site 4c (number 1)", "the added resistivity in the dilute limit, in µΩ·cm per at.%, as a mean over directions": {"r²SCAN": 2.8, "PBEsol": 2.61, "RPBE": 2.6, "LAK": 2.9}, "the methods' range, as % of their mean": 11, "that resistivity along each axis, in r²SCAN": {"a": 2.19, "b": 4.71, "c": 1.49}, "that resistivity from the small cell, in r²SCAN": {"relaxed": 3.01, "with the host's atoms left on their sites": 3.13}, "the relaxed defect, in r²SCAN": {"nearest atoms' distances from it, Å (and those of their sites in the perfect crystal)": ["2 Si at 2.09 (2.23)"], "largest move of a host atom, Å": 0.15, "distance from the site's middle, Å": 0.27, "swelling of the crystal at a fixed number of sites, Å³, from the stress": -8.5, "Bader charge, e": -1.6, "host atoms' median Bader charges, e": {"Zr": 1.44}}, "search": {"starts": 6, "of which ended in this form": 6}}, {"defect": "B on the Si site 4c (number 2)", "the added resistivity in the dilute limit, in µΩ·cm per at.%, as a mean over directions": {"r²SCAN": 2.33, "PBEsol": 2.11, "RPBE": 2.15, "LAK": 2.48}, "the methods' range, as % of their mean": 16, "that resistivity along each axis, in r²SCAN": {"a": 1.32, "b": 4.65, "c": 1.01}, "that resistivity from the small cell, in r²SCAN": {"relaxed": 2.66, "with the host's atoms left on their sites": 3.11}, "the relaxed defect, in r²SCAN": {"nearest atoms' distances from it, Å (and those of their sites in the perfect crystal)": ["4 Si at 2.45 (2.60)", "2 Zr at 2.79 (2.82)", "2 Zr at 2.80 (2.83)"], "largest move of a host atom, Å": 0.15, "swelling of the crystal at a fixed number of sites, Å³, from the stress": -7.1, "Bader charge, e": -0.87, "host atoms' median Bader charges, e": {"Zr": 1.44}}, "search": {"starts": 6, "of which ended in this form": 6}, "doubts": ["Some of these results are doubtful; see the notes after them."], "notes_on_the_results": {"doubts": ["In RPBE the program warns that the defect's disturbance fills the supercell."]}}], "where it sits": {"about": "Each place's energy over the lowest one's, in eV, with any host atom that it replaces returned to the crystal. Vibrations are left out, and this doesn't say how much dissolves. The energies depend on the host's chemical potentials, and are given at the two outer bounds, where one of its own point defects costs nothing. A compound that forms a second phase first can stop an eV or more short of either. A functional is left out if those defects lack it, or if in it they would form by themselves. A place that is lowest at both bounds is lowest at any composition, and otherwise these don't settle it.", "at the bound that is rich in Zr": {"as an extra atom that has pushed Si off its site": {"r²SCAN": 2.93, "PBEsol": 2.99, "RPBE": 2.78}, "near the Zr site, with its atom gone and one or more others displaced": {"r²SCAN": 4.66, "PBEsol": 5.12, "RPBE": 4.31}, "on the Si site 4c (number 1)": {"r²SCAN": 0.0, "PBEsol": 0.0, "RPBE": 0.0}, "on the Si site 4c (number 2)": {"r²SCAN": 1.36, "PBEsol": 1.22, "RPBE": 1.23}}, "at the bound that is rich in Si": {"as an extra atom that has pushed Si off its site": {"r²SCAN": 1.41, "PBEsol": 1.52, "RPBE": 1.43}, "near the Zr site, with its atom gone and one or more others displaced": {"r²SCAN": 0.0, "PBEsol": 0.0, "RPBE": 0.0}, "on the Si site 4c (number 1)": {"r²SCAN": 0.04, "PBEsol": 0.35, "RPBE": 0.13}, "on the Si site 4c (number 2)": {"r²SCAN": 1.4, "PBEsol": 1.57, "RPBE": 1.36}}, "halfway between those": {"as an extra atom that has pushed Si off its site": {"r²SCAN": 2.15, "PBEsol": 2.08, "RPBE": 2.04}, "near the Zr site, with its atom gone and one or more others displaced": {"r²SCAN": 2.31, "PBEsol": 2.38, "RPBE": 2.09}, "on the Si site 4c (number 1)": {"r²SCAN": 0.0, "PBEsol": 0.0, "RPBE": 0.0}, "on the Si site 4c (number 2)": {"r²SCAN": 1.36, "PBEsol": 1.22, "RPBE": 1.23}}}, "series": ["The resistivity of B between the sites in conductors for wiring", "The resistivity of foreign atoms between the sites of ZrSi2", "The resistivity of B in place of an atom in conductors for wiring", "The resistivity of foreign atoms on the Zr site of ZrSi2", "The resistivity of foreign atoms on the Si site 4c (number 1) of ZrSi2", "The resistivity of foreign atoms on the Si site 4c (number 2) of ZrSi2"], "structures, in r²SCAN": {"crystal": {"primitive vectors, Å": [[0.0, 0.0, -3.6654], [-3.6887, 0.0, 0.0], [-1.8443, 7.4354, 0.0]], "atoms, Å": ["Zr -3.6887 1.575 -0.9164", "Zr -1.8443 5.8604 -2.7491", "Si -1.8443 0.7683 -2.7491", "Si -3.6887 6.6671 -0.9164", "Si -1.8443 3.7137 -0.9164", "Si -3.6887 3.7217 -2.7491"], "supercell, in primitive vectors": [[-3, 3, 0], [3, 3, 0], [-3, 1, -2]]}, "B as an extra atom that has pushed Si off its site": {"place in the crystal, Å": [0.0, 7.87, -2.749], "nearest atoms, from there": ["B 0 0 0", "Si 0 2.033 0", "Si 0 -1.139 -1.772", "Si 0 -1.139 1.772", "Zr -1.845 -2.006 0", "Zr 1.845 -2.006 0", "Zr 1.827 1.124 -1.797", "Zr 1.827 1.124 1.797", "Zr -1.827 1.124 1.797", "Zr -1.827 1.124 -1.797", "Si 0 0.327 3.658", "Si 0 0.327 -3.658", "Si 3.702 0.313 0", "Si -3.702 0.313 0", "Si 0 3.336 1.99", "Si 0 3.336 -1.99", "Si 2.015 3.341 0", "Si -2.015 3.341 0", "Si 0 -4.142 0", "Si -3.692 -1.215 -1.834", "Si -3.692 -1.215 1.834", "Si 3.692 -1.215 1.834", "Si 3.692 -1.215 -1.834", "Zr 1.838 -2.006 -3.649", "Zr -1.838 -2.006 -3.649", "Zr 1.838 -2.006 3.649", "Zr -1.838 -2.006 3.649"]}, "B near the Zr site, with its atom gone and one or more others displaced": {"place of the site that lost its atom, Å": [-3.689, 1.575, -0.916], "nearest atoms, from there": ["Si -0.627 0.049 -0.757", "Si -1.63 -0.685 1.681", "Si 1.676 -0.707 -1.685", "Si 1.716 -0.724 1.75", "Si 1.812 2.076 0.007", "Si 0.02 2.088 1.809", "Si -1.843 2.128 -0.027", "Si -0.017 2.194 -1.867", "Si -1.813 -2.254 -0.083", "B -1.925 -1.102 -1.89", "Si 1.83 -2.331 0.015", "Zr -0.076 -0.007 -3.614", "Zr -0.005 -3.155 1.827", "Zr -3.654 -0.016 -0.068", "Zr 0 -3.178 -1.847", "Zr 0.004 0.006 3.68", "Zr 3.689 -0.005 0.007", "Si 1.834 2.128 -3.671", "Si -1.841 2.137 3.669", "Si 1.841 2.141 3.668", "Si -3.693 2.126 1.818", "Si -1.846 -2.261 -3.602", "Si 1.839 -2.267 -3.607", "Si 3.689 2.145 1.825", "Si -1.848 -2.266 3.606", "Si 3.691 2.145 -1.823", "Zr -3.663 -0.02 -3.623", "Zr -3.688 -3.145 -1.829"]}, "B on the Si site 4c (number 1)": {"place in the crystal, Å": [-1.844, 0.768, -2.749], "nearest atoms, from there": ["B 0 -0.265 0", "Si 0 -1.426 1.738", "Si 0 -1.426 -1.738", "Zr 1.798 0.789 -1.768", "Zr -1.798 0.789 -1.768", "Zr -1.798 0.789 1.768", "Zr 1.798 0.789 1.768", "Zr 1.846 -2.342 0", "Zr -1.846 -2.342 0", "Si 0 2.947 -1.82", "Si 0 2.947 1.82", "Si -1.831 2.958 0", "Si 1.831 2.958 0", "Si 0 0.002 -3.646", "Si 0 0.002 3.646", "Si -3.689 -0.006 0", "Si 3.689 -0.006 0", "Si 3.687 -1.537 1.83", "Si -3.687 -1.537 1.83", "Si 3.687 -1.537 -1.83", "Si -3.687 -1.537 -1.83", "Si 0 -4.479 0", "Zr 1.831 -2.334 3.64", "Zr 1.831 -2.334 -3.64", "Zr -1.831 -2.334 -3.64", "Zr -1.831 -2.334 3.64"]}, "B on the Si site 4c (number 2)": {"place in the crystal, Å": [-1.844, 3.714, -0.916], "nearest atoms, from there": ["B 0 -0.009 0", "Si -1.736 0.009 -1.727", "Si 1.736 0.009 -1.727", "Si 1.736 0.009 1.727", "Si -1.736 0.009 1.727", "Zr 0 2.138 -1.798", "Zr 0 2.138 1.798", "Zr -1.811 -2.129 0", "Zr 1.811 -2.129 0", "Si 0 -2.947 -1.836", "Si 0 -2.947 1.836", "Si -1.849 2.95 0", "Si 1.849 2.95 0", "Si 0 0.004 -3.648", "Si 0 0.004 3.648", "Si -3.671 -0.006 0", "Si 3.671 -0.006 0", "Si 0 -4.48 0", "Zr 1.839 -2.134 -3.658", "Zr -1.839 -2.134 -3.658", "Zr 1.839 -2.134 3.658", "Zr -1.839 -2.134 3.658", "Zr -3.681 2.14 1.829", "Zr -3.681 2.14 -1.829", "Zr 3.681 2.14 -1.829", "Zr 3.681 2.14 1.829"]}}, "run_times": ["r²SCAN relaxation of the perfect crystal in our DFT code (6 atoms): 23 s on 8 vCPUs (AMD EPYC).", "r²SCAN relaxations from several starts, without symmetry, in our DFT code, 6 runs (72 to 73 atoms): 271 to 2,350 s each on 16 vCPUs (AMD EPYC, Intel Xeon, Intel Xeon 6975P-C).", "r²SCAN relaxation in our DFT code, 4 runs (216 to 217 atoms): 348 to 729 s each on 16 vCPUs (AMD EPYC, Intel Xeon, Intel Xeon 6975P-C).", "r²SCAN search for lower electronic states in our DFT code, 4 runs (72 to 73 atoms): 490 to 1,272 s each on 16 vCPUs (AMD EPYC, AMD EPYC 9755, Intel Xeon, Intel Xeon 6975P-C).", "PBEsol stresses of the perfect crystal, for its volume, in our DFT code (6 atoms): 41 s on 8 vCPUs (AMD EPYC).", "PBEsol search for lower electronic states in our DFT code, 4 runs (72 to 73 atoms): 155 to 300 s each on 16 vCPUs (AMD EPYC, Intel Xeon 6975P-C).", "RPBE stresses of the perfect crystal, for its volume, in our DFT code (6 atoms): 40 s on 8 vCPUs (AMD EPYC).", "RPBE search for lower electronic states in our DFT code, 4 runs (72 to 73 atoms): 232 to 704 s each on 16 vCPUs (Intel Xeon, Intel Xeon 6975P-C).", "r²SCAN residual resistivity in our DFT code, 10 runs (72 to 217 atoms): 81 to 1,357 s each on 16 vCPUs (AMD EPYC, AMD EPYC 9755, Intel Xeon).", "PBEsol residual resistivity in our DFT code, 4 runs (216 to 217 atoms): 517 to 1,358 s each on 16 vCPUs (AMD EPYC 9755, Intel Xeon, Intel Xeon 6975P-C).", "RPBE residual resistivity in our DFT code, 4 runs (216 to 217 atoms): 281 to 1,239 s each on 16 vCPUs (AMD EPYC, Intel Xeon).", "LAK stresses of the perfect crystal, for its volume, in our DFT code (6 atoms): 53 s on 8 vCPUs (AMD EPYC).", "LAK residual resistivity in our DFT code, 3 runs (216 to 217 atoms): 396 to 950 s each on 16 vCPUs (AMD EPYC 9R45, Intel Xeon).", "r²SCAN single point on the perfect supercell in our DFT code, 2 runs (72 to 216 atoms): 11 to 47 s each on 16 vCPUs (AMD EPYC).", "PBEsol single point on the perfect supercell in our DFT code (216 atoms): 28 s on 16 vCPUs (AMD EPYC).", "RPBE single point on the perfect supercell in our DFT code (216 atoms): 35 s on 16 vCPUs (AMD EPYC).", "r²SCAN stresses of the perfect crystal, for its volume, in our DFT code (6 atoms): 48 s on 8 vCPUs (AMD EPYC).", "r²SCAN relaxation in our DFT code, in which at least one calculation stopped for want of memory, 3 runs: 299 to 398 s each on 16 vCPUs (AMD EPYC, Intel Xeon 6975P-C).", "r²SCAN relaxation in our DFT code, 3 runs (216 atoms): 35 to 45 s each on one H100.", "LAK residual resistivity in our DFT code, in which at least one calculation stopped for want of memory: 132 s on 16 vCPUs (AMD EPYC).", "LAK residual resistivity in our DFT code (216 atoms): 34 s on one H100."]}